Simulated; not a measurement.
{"formula": "SrFe2IrO6(O2)", "space_group": "P-1", "property": "plasma frequency and Fermi velocity", "method": {"name": "r²SCAN+U (U = 2.5 eV on Fe)", "program": "The DFT code and BoltzTraP2 26.3.1", "known_error": "In our tests on 28 metals, its plasma frequencies missed the measured ones by 13% in the median and were mostly too high, most of all in the magnets Fe and FeSn, at 1.7 and 2.6 times the measured."}, "notes": ["BoltzTraP2 interpolated the bands from 16228 irreducible k-points. The sums over the Fermi surface are at 300 K, without spin–orbit coupling. The plasma frequency is Drude's, unscreened. All electrons are taken to have one mean free path λ, which isn't calculated. Correlations that make electrons heavier are left out.", "These figures depend on the U, and this method can leave a real Mott insulator metallic.", "These are the figures of the magnetic order that is given, and can change much with that order.", "The remaining notes are on the crystal's structure and ground state.", "The ground state's two gaps alone don't show whether spin–orbit coupling has inverted the bands.", "The magnetic orders were compared without spin–orbit coupling, which is strong on Ir, and can change which is lowest.", "r²SCAN+U can choose the wrong magnetic order, or give one to a crystal that really has none."], "caution": "Some of these results are doubtful; see the notes after them.", "structure": {"cell": {"a": 4.549, "b": 4.581, "c": 7.093, "alpha": 90.93, "beta": 89.72, "gamma": 91.47}, "sites": [["Sr", "1a", 0, 0, 0], ["Fe", "2i", 0.4819, 0.5149, 0.3008], ["Ir", "1b", 0, 0, 0.5], ["O", "2i", 0.2168, 0.1837, 0.2993], ["O", "2i", 0.1991, 0.2056, 0.7031], ["O", "2i", 0.2846, 0.7001, 0.5069], ["O", "2i", 0.3792, 0.591, 0.0335]], "relaxed_in": "r²SCAN+U (U = 2.5 eV on Fe)", "starting_structure": "a calculated one from the Alexandria database"}, "values": {"plasma_frequency_eV": 0.55, "rms_fermi_velocity_1e5_m_per_s": 1.42, "resistivity_times_mean_free_path_1e-16_ohm_m2": 257, "lowest_plasma_frequency_eV": 0.04, "highest_plasma_frequency_eV": 0.68, "resistivity_times_mean_free_path_along_best_axis_1e-16_ohm_m2": 168, "resistivity_times_mean_free_path_along_worst_axis_1e-16_ohm_m2": null}, "ground_state": {"method": "r²SCAN+U", "program": "dft", "energy_above_hull_meV_per_atom": 142, "magnetic_order": "antiferromagnetic"}, "notes_on_the_results": {"notes": ["The plasma frequency is 0.68 eV at 3° from b, 0.67 at 3° from the normal to the bc plane and 0.04 along c, with a root mean square of 0.55. On their own k-mesh, these sums have 0.070 states per eV and atom at the Fermi level.", "The resistivity times λ is 168 × 10⁻¹⁶ Ω m² at 4° from [1−10], 175 at 4° from [110] and 21000 along c, with a harmonic mean of 257. A product of over 999 isn't given as a value, since it is only rough, and the k-mesh's noise can make it far too low.", "A plasma frequency under 0.2 eV may be mostly the k-mesh's noise.", "In this method it has few carriers, whose number rests on a slight overlap of the bands, so these figures are only rough.", "The remaining notes are on the crystal's structure and ground state.", "The crystal comes out as a metal with its U, which suits insulators: a U favours moments, and an order of charges or orbitals that would open a gap can be missed."]}, "run_times": {"this_property": ["r²SCAN+U single point with band energies, 55 runs (24 atoms, 324 k-points, spin-polarised): from 74 s (bands at 122 k-points) to 2.7 min (bands at 582 k-points) on 16 vCPUs (AMD EPYC), summing to 1.7 h.", "BoltzTraP2, band interpolation and Boltzmann transport, 4 runs (24 atoms, 8 bands): from 4 s (122 irreducible k-points) to 35 s (2,774 irreducible k-points) on 4 vCPUs (Intel Xeon), summing to 48 s.", "BoltzTraP2, band interpolation and Boltzmann transport, 2 runs (24 atoms, 8 bands): 2.5 min (7,562 irreducible k-points) and 16 min (16,228 irreducible k-points) on 32 vCPUs (Intel Xeon).", "Together these used 37 vCPU-hours."]}}